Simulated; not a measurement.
{"material": "amorphous SiO₂/largely crystalline HfO₂ with an oxide layer of 75% Be and 25% In", "family": "dipole layers between amorphous silica and largely crystalline hafnia", "design": {"dopant": "In", "codopant": "Be", "share": 75}, "added_cations_1e14_per_cm2": {"Be": 5.44, "In": 1.81}, "method": "Learned potentials made this structure. NEP89 quenched the two films, and PET-MAD relaxed them, and then, with every mass set to 25 u, melted the middle of the stack at 5000 K, held it at 3200 K for 4.5 ps, cooled it to 1400 K in 9 ps and then to 100 K, and relaxed it. r²SCAN at 500 eV (PAW, Γ point, dipole correction) then relaxed it for up to 12 steps, towards 0.12 eV/Å. Atoms tagged 0 stayed where the potentials put them, and those tagged 2 moved as one body. The undoped stacks' and crystalline oxides' values were calculated beforehand in the DFT code, with the same PAW files. A threshold shift is the vacuum step of a blank, which is the same stack with a layer of HfO₂, less this stack's.", "check_against_measurements": "This method missed its check: for six elements, differences between mean shifts were 0.32 V off, where 0.25 was allowed and predicting no change gives 0.44. That supports a large change's direction, and not its size. The other quantities are unchecked. No measured shift was compared for Be. No measured shift was compared for In.", "limits": "There is no silicon channel, gate metal or fixed charge, and the layer was put at the interface by hand. The potentials have no explicit long-range electrostatics. PET-MAD's energies favour large dipoles more than r²SCAN's do, so it probably exaggerates differences between layers. The slab's free faces can set its gap. The melt's height is fixed by an assumed volume for each oxide, which the added thickness mostly repeats.", "note": "This is one small glass. Its step scatters from glass to glass by 0.6 to 1.2 V, depending on the layer, so only the mean of many is a prediction. A state's shares are as the DFT code divides it among the atoms, and another division would give other shares.", "zero_of_the_shifts": "The blank only adds HfO₂ to HfO₂, which should shift nothing, yet its vacuum step lies 0.26 ± 0.05 V from that of the stack with no layer, for an unknown cause. So the zero of these shifts is unsure by about that much, and those from the blank were mostly more negative than the measured ones.", "threshold_shift_of_all_cells_V": {"mean": 0.143, "standard_error": 0.076, "cells": 128, "mean_from_the_stack_with_no_layer": 0.407}, "r2SCAN": {"vacuum_step_hafnia_less_silica_eV": -1.982, "slab_gap_eV": 4.006, "highest_filled_state_shares": {"Si": 0.02, "O": 0.94, "Hf": 0.01, "Be": 0.02, "In": 0.0}, "lowest_empty_state_shares": {"Si": 0.03, "O": 0.52, "Hf": 0.15, "Be": 0.02, "In": 0.28}, "threshold_shift_V": 0.589, "largest_force_left_eV_per_angstrom": 0.104, "dopants": {"Be": {"effective_coordination_number": 3.27, "oxygen_bond_angstrom": 1.598, "share_of_its_oxygens_on_Si": 0.42, "share_of_its_oxygens_on_Hf": 0.68}, "In": {"effective_coordination_number": 3.92, "oxygen_bond_angstrom": 2.092, "share_of_its_oxygens_on_Si": 0.57, "share_of_its_oxygens_on_Hf": 0.43}}, "Si_O_Si_bridges": 39, "oxygens_on_one_Si": 18, "O_O_bonds": 0}, "structure_from_the_learned_potentials": {"cell_angstrom": [10.5, 10.5, 28.0], "elements": "Si O O O O O O O O O Si Si O Si O O O O O Si O O Si Si Si O O Si O O O O O Si Si Si Si O O O Si O Si O O Si O Si O O O O O O O Si Si O O Si O Si Si O O Si O O O O O Si Hf Hf O Hf Hf O O O Hf O Hf O O O O O O O O O O O Hf Hf O O O O O O O O O O O Hf O O O Hf O Hf Hf O Hf O O Hf O Hf Hf O O Hf O O Hf O O Hf Hf O Hf O O O Hf O Hf O O Hf O O Be Be O O Be O In Be Be O O O In O Be", "tags": "01001000000011111010000110011010001111010101011010101011001001100001111011121212221222222221112211222112122112121211121212221112211121211112122111111111111111111", "positions_angstrom": [[1.001, 0.464, 6.267], [0.832, 9.015, 9.9], [0.733, 9.462, 5.64], [10.414, 1.648, 5.926], [2.755, 7.516, 10.899], [9.079, 9.995, 8.604], [3.467, 5.588, 7.479], [7.79, 6.24, 5.279], [2.524, 7.428, 5.654], [0.857, 7.606, 7.592], [3.625, 1.691, 6.731], [9.263, 5.832, 5.862], [10.149, 2.672, 11.967], [5.21, 4.717, 15.667], [8.049, 4.237, 12.159], [7.224, 7.004, 17.81], [7.434, 6.739, 11.598], [1.061, 4.887, 7.829], [6.117, 0.872, 14.458], [0.24, 6.236, 8.222], [2.949, 3.075, 7.217], [9.174, 3.035, 7.958], [0.988, 7.881, 5.989], [7.167, 5.168, 11.162], [3.308, 2.895, 10.698], [4.939, 6.402, 5.331], [7.831, 2.153, 5.901], [0.643, 1.445, 11.536], [0.429, 6.44, 9.814], [4.55, 7.909, 7.411], [4.578, 1.98, 10.18], [6.599, 3.22, 7.958], [0.977, 0.293, 7.873], [2.572, 4.368, 8.092], [0.763, 3.476, 15.722], [0.102, 10.238, 9.132], [1.056, 7.651, 10.748], [7.363, 9.078, 10.477], [10.41, 6.859, 5.269], [5.131, 8.085, 11.982], [3.802, 6.824, 6.446], [8.044, 2.415, 10.228], [9.294, 2.764, 6.335], [7.761, 4.858, 9.654], [5.089, 1.95, 6.063], [6.446, 7.865, 10.994], [2.98, 4.092, 9.617], [7.906, 3.385, 8.936], [2.065, 1.91, 10.917], [3.947, 0.714, 7.964], [6.772, 5.066, 15.509], [9.305, 6.053, 7.486], [10.376, 0.832, 10.272], [6.349, 5.993, 7.441], [3.208, 3.879, 12.044], [8.533, 2.736, 11.756], [7.565, 9.588, 8.935], [6.233, 4.165, 5.504], [0.867, 0.432, 12.763], [6.339, 5.727, 5.834], [6.504, 0.295, 8.709], [4.898, 0.573, 9.283], [7.65, 0.635, 13.887], [2.498, 0.951, 5.819], [7.126, 8.416, 7.916], [6.422, 2.822, 6.372], [9.533, 4.225, 5.609], [0.362, 7.563, 12.154], [5.632, 7.215, 9.724], [5.591, 4.92, 11.292], [4.386, 9.828, 10.152], [5.906, 7.376, 8.146], [1.946, 3.108, 18.604], [9.118, 3.287, 18.365], [8.458, 1.495, 18.0], [8.903, 6.962, 22.302], [2.368, 5.963, 15.385], [1.899, 8.216, 20.718], [3.739, 4.182, 19.093], [1.902, 0.242, 20.912], [3.652, 9.628, 21.201], [5.401, 8.216, 20.72], [7.91, 6.659, 15.811], [0.155, 5.812, 22.726], [3.652, 3.005, 22.673], [8.902, 5.49, 20.916], [0.152, 8.252, 22.674], [5.4, 2.966, 20.716], [7.148, 3.004, 22.672], [7.151, 8.254, 22.677], [3.653, 0.565, 22.726], [1.9, 4.118, 16.774], [3.525, 1.766, 18.586], [0.833, 7.074, 14.724], [3.652, 4.377, 21.201], [0.152, 9.627, 21.204], [3.035, 1.946, 13.765], [3.797, 6.897, 18.896], [0.152, 3.004, 22.671], [7.151, 0.565, 22.731], [1.902, 2.967, 20.716], [7.178, 3.926, 18.923], [0.233, 4.269, 19.129], [3.652, 5.814, 22.729], [8.896, 7.232, 14.116], [8.901, 8.216, 20.72], [5.404, 0.241, 20.912], [1.874, 0.265, 14.446], [5.174, 3.316, 16.581], [5.401, 5.491, 20.913], [8.706, 1.013, 15.047], [7.151, 9.627, 21.206], [0.809, 1.881, 15.421], [1.903, 6.962, 22.3], [5.519, 7.805, 18.559], [0.619, 9.693, 15.828], [5.319, 2.993, 18.625], [8.901, 0.24, 20.917], [4.994, 8.853, 17.0], [5.402, 1.712, 22.3], [4.436, 3.999, 14.382], [8.902, 1.712, 22.301], [5.401, 6.962, 22.302], [7.15, 5.815, 22.726], [3.241, 9.463, 14.035], [4.271, 0.136, 17.638], [3.422, 9.501, 19.057], [0.152, 0.565, 22.727], [1.903, 1.714, 22.3], [9.617, 7.353, 16.813], [0.231, 8.96, 18.975], [2.18, 7.964, 18.696], [7.15, 4.378, 21.201], [1.825, 7.355, 16.861], [0.153, 4.378, 21.201], [1.525, 4.232, 14.4], [7.061, 9.397, 19.098], [5.978, 1.064, 17.945], [8.868, 8.342, 18.434], [1.904, 5.492, 20.91], [9.878, 0.683, 16.574], [3.648, 8.255, 22.672], [8.901, 2.966, 20.718], [4.632, 1.993, 14.94], [7.77, 1.687, 12.674], [0.444, 1.889, 18.03], [3.926, 8.64, 10.919], [2.827, 3.493, 13.536], [9.794, 3.812, 16.4], [4.307, 5.92, 16.216], [7.821, 8.293, 13.815], [3.482, 6.523, 13.776], [4.723, 8.194, 14.25], [0.501, 7.963, 16.024], [10.367, 7.263, 13.54], [3.437, 0.804, 16.006], [7.804, 9.663, 13.3], [6.634, 7.841, 14.81], [3.888, 5.881, 11.82], [8.465, 9.766, 17.145], [7.421, 0.269, 18.021]]}, "structure_after_r2SCAN": {"cell_angstrom": [10.5, 10.5, 28.0], "elements": "Si O O O O O O O O O Si Si O Si O O O O O Si O O Si Si Si O O Si O O O O O Si Si Si Si O O O Si O Si O O Si O Si O O O O O O O Si Si O O Si O Si Si O O Si O O O O O Si Hf Hf O Hf Hf O O O Hf O Hf O O O O O O O O O O O Hf Hf O O O O O O O O O O O Hf O O O Hf O Hf Hf O Hf O O Hf O Hf Hf O O Hf O O Hf O O Hf Hf O Hf O O O Hf O Hf O O Hf O O Be Be O O Be O In Be Be O O O In O Be", "tags": "01001000000011111010000110011010001111010101011010101011001001100001111011121212221222222221112211222112122112121211121212221112211121211112122111111111111111111", "positions_angstrom": [[1.001, 0.464, 6.267], [0.888, 8.996, 9.863], [0.733, 9.462, 5.64], [10.414, 1.648, 5.926], [2.889, 7.47, 10.798], [9.079, 9.995, 8.604], [3.467, 5.588, 7.479], [7.79, 6.24, 5.279], [2.524, 7.428, 5.654], [0.857, 7.606, 7.592], [3.625, 1.691, 6.731], [9.263, 5.832, 5.862], [10.24, 2.59, 11.973], [5.593, 4.382, 15.56], [8.123, 4.131, 12.176], [7.641, 6.654, 17.674], [7.556, 6.688, 11.6], [1.061, 4.887, 7.829], [6.42, 0.452, 14.427], [0.24, 6.236, 8.222], [2.949, 3.075, 7.217], [9.174, 3.035, 7.958], [0.988, 7.881, 5.989], [7.282, 5.107, 11.181], [3.37, 2.863, 10.638], [4.939, 6.402, 5.331], [7.831, 2.153, 5.901], [0.738, 1.384, 11.494], [0.467, 6.434, 9.81], [4.55, 7.909, 7.411], [4.644, 1.97, 10.142], [6.599, 3.22, 7.958], [0.977, 0.293, 7.873], [2.572, 4.368, 8.092], [1.161, 3.143, 15.647], [0.111, 10.208, 9.119], [1.19, 7.636, 10.685], [7.418, 9.045, 10.463], [10.41, 6.859, 5.269], [5.264, 8.048, 11.97], [3.802, 6.824, 6.446], [8.07, 2.394, 10.223], [9.294, 2.764, 6.335], [7.853, 4.849, 9.66], [5.089, 1.95, 6.063], [6.555, 7.804, 10.987], [3.02, 4.115, 9.618], [7.906, 3.385, 8.936], [2.104, 1.903, 10.804], [3.947, 0.714, 7.964], [7.149, 4.752, 15.361], [9.305, 6.053, 7.486], [10.396, 0.78, 10.278], [6.349, 5.993, 7.441], [3.377, 3.775, 12.012], [8.62, 2.635, 11.747], [7.565, 9.588, 8.935], [6.233, 4.165, 5.504], [1.092, 0.328, 12.655], [6.339, 5.727, 5.834], [6.504, 0.295, 8.709], [4.915, 0.553, 9.266], [7.955, 0.353, 13.798], [2.498, 0.951, 5.819], [7.126, 8.416, 7.916], [6.422, 2.822, 6.372], [9.533, 4.225, 5.609], [0.623, 7.549, 12.145], [5.695, 7.174, 9.73], [5.708, 4.874, 11.28], [4.432, 9.816, 10.154], [5.906, 7.376, 8.146], [2.421, 2.668, 18.483], [9.593, 2.866, 18.295], [8.895, 1.083, 17.92], [9.413, 6.506, 22.184], [2.77, 5.648, 15.272], [2.409, 7.76, 20.6], [4.232, 3.739, 18.971], [2.412, -0.215, 20.794], [4.162, 9.172, 21.083], [5.912, 7.76, 20.602], [8.278, 6.349, 15.67], [0.665, 5.356, 22.607], [4.162, 2.549, 22.555], [9.412, 5.033, 20.798], [0.662, 7.796, 22.556], [5.91, 2.509, 20.598], [7.658, 2.548, 22.554], [7.661, 7.798, 22.559], [4.163, 0.109, 22.608], [2.335, 3.703, 16.69], [4.004, 1.326, 18.508], [1.218, 6.725, 14.608], [4.162, 3.921, 21.083], [0.662, 9.171, 21.086], [3.384, 1.677, 13.605], [4.276, 6.48, 18.763], [0.663, 2.548, 22.552], [7.661, 0.109, 22.613], [2.412, 2.511, 20.598], [7.656, 3.508, 18.83], [0.736, 3.84, 19.028], [4.163, 5.358, 22.61], [9.27, 6.976, 14.014], [9.411, 7.76, 20.602], [5.914, -0.216, 20.794], [2.192, 0.007, 14.261], [5.603, 2.958, 16.453], [5.911, 5.035, 20.795], [9.028, 0.732, 14.946], [7.662, 9.171, 21.088], [1.172, 1.56, 15.31], [2.414, 6.505, 22.182], [5.944, 7.46, 18.406], [0.983, 9.355, 15.656], [5.805, 2.568, 18.492], [9.411, -0.216, 20.799], [5.387, 8.465, 16.796], [5.913, 1.256, 22.182], [4.765, 3.701, 14.295], [9.412, 1.256, 22.183], [5.912, 6.506, 22.184], [7.66, 5.359, 22.608], [3.572, 9.224, 13.908], [4.696, -0.231, 17.45], [3.986, 9.059, 18.919], [0.663, 0.108, 22.609], [2.413, 1.258, 22.181], [10.051, 6.969, 16.691], [0.716, 8.55, 18.864], [2.672, 7.556, 18.581], [7.661, 3.922, 21.083], [2.268, 7.063, 16.726], [0.663, 3.921, 21.082], [1.878, 3.925, 14.337], [7.535, 9.011, 18.972], [6.421, 0.64, 17.784], [9.346, 7.953, 18.297], [2.415, 5.036, 20.792], [10.255, 0.336, 16.422], [4.158, 7.799, 22.553], [9.411, 2.51, 20.6], [4.972, 1.68, 14.785], [7.932, 1.509, 12.657], [0.891, 1.48, 17.912], [4.056, 8.604, 10.925], [3.158, 3.237, 13.461], [10.205, 3.46, 16.349], [4.705, 5.578, 16.142], [8.177, 8.009, 13.67], [3.861, 6.305, 13.733], [5.086, 7.995, 14.252], [0.92, 7.633, 15.897], [10.724, 7.044, 13.483], [3.787, 0.53, 15.889], [8.169, 9.403, 13.175], [7.011, 7.547, 14.679], [3.982, 5.814, 11.703], [8.908, 9.368, 17.002], [7.872, -0.152, 17.895]]}, "run_times": ["melt and quench of 2 cells with the learned potential PET-MAD, 64 runs (161 atoms): 4,097 to 6,039 s each on 4 vCPUs (AMD EPYC).", "r²SCAN relaxation, 128 runs (161 atoms): 120 to 942 s each on 16 vCPUs (AMD EPYC, Intel Xeon).", "HSE06 single point, 4 runs (161 atoms): 430 to 622 s each on 16 vCPUs (AMD EPYC)."]}